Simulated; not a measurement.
{"formula": "Na3Sc2AlSe6", "space_group": "C2/m", "property": "electric field gradients and quadrupole couplings", "method": {"name": "r²SCAN", "program": "dft", "known_error": "In our tests on 74 crystals, 83 quadrupole couplings of various elements lay typically 10% from the measured ones, and within 25% four times in five, though small ones can be far off."}, "notes": ["The gradients are for atoms at rest. Vzz is the tensor's principal value of largest size. A coupling is the size of eQVzz/h, for the isotope's tabulated quadrupole moment Q (Stone, IAEA, INDC(NDS)-0833, 2021). A site's number counts its element's sites in the structure's order.", "The remaining notes are on the crystal's structure and ground state.", "The gap in r²SCAN is typically 20 to 30% too narrow, by our tests."], "caution": "Some of these results are doubtful; see the notes after them.", "structure": {"cell": {"a": 6.718, "b": 11.64, "c": 7.227, "beta": 108.09}, "sites": [["Na", "2a", 0, 0, 0], ["Na", "4g", 0, 0.3306, 0], ["Sc", "4h", 0, 0.1663, 0.5], ["Al", "2d", 0, 0.5, 0.5], ["Se", "4i", 0.2521, 0, 0.7138], ["Se", "8j", 0.2314, 0.3399, 0.7143]], "relaxed_in": "r²SCAN", "starting_structure": "a calculated one from the Alexandria database"}, "values": {"sites": {"Na1": {"Vzz_1e21_V_per_m2": -0.44, "asymmetry": 0.99, "isotope": "23Na", "quadrupole_coupling_size_MHz": 1.1, "highest_NQR_line_MHz": 0.635}, "Na2": {"Vzz_1e21_V_per_m2": -0.36, "asymmetry": 0.22, "isotope": "23Na", "quadrupole_coupling_size_MHz": 0.893, "highest_NQR_line_MHz": 0.45}, "Sc": {"Vzz_1e21_V_per_m2": 0.36, "asymmetry": 0.09, "isotope": "45Sc", "quadrupole_coupling_size_MHz": 1.89, "highest_NQR_line_MHz": 0.405}, "Al": {"Vzz_1e21_V_per_m2": -0.26, "asymmetry": 0.26, "Vzz_axis": "at 44° to its shortest bond (to Se)", "isotope": "27Al", "quadrupole_coupling_size_MHz": 0.914, "highest_NQR_line_MHz": 0.271}, "Se1": {"Vzz_1e21_V_per_m2": 7.4, "asymmetry": 0.11}, "Se2": {"Vzz_1e21_V_per_m2": 7.12, "asymmetry": 0.07}}}, "ground_state": {"method": "r²SCAN", "program": "dft", "energy_above_hull_meV_per_atom": 36, "magnetic_order": "none"}, "notes_on_the_results": {"notes": ["By Löwdin's projections, Al's p orbital along the axis of Vzz holds 0.59 electrons, and the two across it 0.57 each on average. These counts move charge from anions to cations, so they compare only between sites with like neighbours, and to about 0.03 electron. In our tests an imbalance of under 0.2 electron followed the gradient poorly.", "Where the asymmetry is near 1, Vzz's sign and axis say little."]}, "run_times": {"this_property": ["r²SCAN single point with electric field gradients (12 atoms, 180 k-points): 39 s on 4 vCPUs (Intel Xeon).", "r²SCAN single point (12 atoms, 180 k-points): 60 s on 4 vCPUs (Intel Xeon).", "Together these used 6.6 vCPU-minutes."]}}